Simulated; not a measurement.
{"formula": "CaCuCrTe3", "space_group": "P2_1/m", "property": "effective masses", "method": {"name": "r²SCAN+rVV10 without spin–orbit coupling or phonons, as the bare bands' conductivity masses, averaged over each edge's carriers at 300 K", "program": "The DFT code and BoltzTraP2 26.3.1", "known_error": "Our tests don't cover masses that fail their checks, or that are from a gap under 0.1 eV."}, "notes": ["Carrier masses, by BoltzTraP2 on the DFT code's bands in r²SCAN+rVV10 without spin–orbit coupling, whose gap is 0.09 eV. They are averaged over the carriers in all of a band edge's valleys at 300 K, with one relaxation time. The figures in these notes are only a guide, and aren't given as values.", "Values are capped at 50 mₑ. A heavier mass is only rough, and the interpolation's noise can make it far too light.", "The remaining notes are on the crystal's structure and ground state.", "r²SCAN+rVV10 can choose the wrong magnetic order, or give one to a crystal that really has none."], "caution": "Some of these results are doubtful; see the notes after them.", "values": {"electron_mass_mₑ": null, "hole_mass_mₑ": null}, "structure": {"cell": {"a": 8.118, "b": 4.096, "c": 9.228, "beta": 102.27}, "sites": [["Ca", "2e", 0.1818, 0.25, 0.2639], ["Cu", "2e", 0.0669, 0.25, 0.5747], ["Cr", "2e", 0.6646, 0.25, 0.1582], ["Te", "2e", 0.1134, 0.25, 0.8689], ["Te", "2e", 0.567, 0.25, 0.8546], ["Te", "2e", 0.7389, 0.25, 0.4662]], "relaxed_in": "r²SCAN+rVV10", "starting_structure": "a calculated one from the Open Quantum Materials Database"}, "ground_state": {"method": "r²SCAN+rVV10", "program": "dft", "energy_above_hull_meV_per_atom": 75, "magnetic_order": "antiferromagnetic"}, "notes_on_the_results": {"notes": ["Electrons: 1.21 mₑ along b, 1.53 along a and 96 normal to the ab plane, with a harmonic mean of 2.01. Their density-of-states mass, with all bands and valleys, is 3.75 mₑ. At the edge's own wavevector, the next band of its spin lies 0.14 eV higher. Among the states within 0.1 eV of the edge, that vertical distance falls to zero.", "Holes: 0.19 mₑ along b, 2.63 at 4° from a and 36.3 at 4° from the normal to the ab plane, with a harmonic mean of 0.52. Their density-of-states mass, with all bands and valleys, is 1.31 mₑ. At the edge's own wavevector, the next band of its spin lies 0.07 eV lower. Among the states within 0.1 eV of the edge, that vertical distance falls to about 0.03 eV.", "The magnetic cell is twice as large as the crystal's primitive cell. That folds the bands, so the next band can be the same one, brought from another wavevector.", "With a gap under 0.1 eV the masses are unsure, since a slight error in the levels could close it, or change a light mass greatly.", "The remaining notes are on the crystal's structure and ground state.", "Calculated moments can open a gap as narrow as this crystal's in one that is really a metal, as r²SCAN's do in TaSe₂, though a real gap may also be wider."]}, "run_times": {"this_property": ["r²SCAN+rVV10 single point with band energies, 7 runs (24 atoms, 144 k-points, spin-polarised): from 61 s (bands at 1 k-point) to 5.8 min (bands at 320 k-points) on 16 vCPUs (AMD EPYC), summing to 25 min.", "BoltzTraP2, band interpolation and Boltzmann transport (24 atoms, 16 bands, 743 irreducible k-points): 24 s on 4 vCPUs (AMD EPYC).", "Together these used 6.7 vCPU-hours."]}}